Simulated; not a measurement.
{"formula": "Sc4Mg3Zn", "space_group": "P4/mmm", "property": "Bader charges", "method": {"name": "r²SCAN, with Bader's analysis of the density", "program": "our DFT code", "known_error": "In our tests on over 100 crystals, our DFT code's and VASP's mean charges of an element differed by 0.01 e in the median, and by about 0.3 e at most, in perchlorates, where our DFT code's match a calculation with all the electrons."}, "notes": ["Sites are numbered by element in the order of the structure's list, and are given only where an element's atoms differ by 0.05 e or more.", "A Bader charge is not an oxidation state: in a salt it's usually smaller, and in an alloy it also counts how the atoms share the space.", "Our own script averages the atoms' charges, and gives any maximum of the density on a bond between two like atoms of a non-metal or metalloid to those atoms.", "Electrons between the atoms, as in an electride, count as an atom's unless the density has a maximum there."], "caution": "The crystal's structure or ground state is in some doubt; see the notes after the results.", "values": {"mean_charges_e": {"Sc": 1.04, "Mg": -0.72, "Zn": -2.03}, "charges_of_unlike_sites_e": {"Sc1": 0.87, "Sc2": 1.21, "Mg1": -0.8, "Mg2": -0.67}, "mean_basin_volumes_Å3": {"Sc": 16.7, "Mg": 26.2, "Zn": 30.7}}, "structure": {"cell": {"a": 3.468, "c": 14.659}, "sites": [["Sc", "2g", 0, 0, 0.1306], ["Sc", "2g", 0, 0, 0.3925], ["Mg", "1c", 0.5, 0.5, 0], ["Mg", "2h", 0.5, 0.5, 0.2597], ["Zn", "1d", 0.5, 0.5, 0.5]], "relaxed_in": "r²SCAN", "starting_structure": "a calculated one from the Alexandria database"}, "ground_state": {"method": "r²SCAN", "program": "our DFT code", "energy_above_hull_meV_per_atom": 10, "magnetic_order": "antiferromagnetic", "kind_of_order_is_decided_in_this_method": false}, "notes_on_the_results": {"notes": ["The remaining notes are on the crystal's structure and ground state.", "The magnetic order is undecided, since the lowest states are too close to rank with confidence. DFT often gives a metal weak moments that the real one lacks, so this one's may not be real."]}, "run_times": {"this_property": ["Our DFT code, r²SCAN single point with Bader charges (16 atoms, 242 k-points, spin-polarised): 42 s on 16 vCPUs (AMD EPYC)."]}}